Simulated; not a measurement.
{"formula": "W3MoS8", "space_group": "P-6m2", "property": "spin–orbit splittings at the band edges", "method": {"name": "r²SCAN with spin–orbit coupling", "program": "dft", "known_error": "In our tests on 11 semiconductors with no atom heavier than tellurium, r²SCAN's split-off energies were typically 5% under the measured ones (in Carrier and Wei, arXiv:cond-mat/0403409), while its gaps are usually too narrow, and its spin splittings have had only one test against measurement (Sakano et al., arXiv:1205.3005)."}, "notes": ["The bands, and so the gap, were made self-consistent with spin–orbit coupling, with no atom moved.", "Coordinates of k are in the reciprocal axes of the conventional cell."], "caution": "The crystal's structure or ground state is in some doubt; see the notes after the results.", "structure": {"cell": {"a": 3.171, "c": 24.954}, "sites": [["W", "1a", 0, 0, 0], ["W", "2h", "1/3", "2/3", 0.2503], ["Mo", "1b", 0, 0, 0.5], ["S", "2g", 0, 0, 0.1876], ["S", "2g", 0, 0, 0.3129], ["S", "2h", "1/3", "2/3", 0.0626], ["S", "2h", "1/3", "2/3", 0.4376]], "relaxed_in": "r²SCAN+rVV10", "starting_structure": "a calculated one from the Alexandria database"}, "values": {"r²SCAN_gap_without_the_coupling_eV": 0.95, "r²SCAN_gap_with_the_coupling_eV": 0.93, "valence_top_at": "Γ", "conduction_bottom_at": "near k = (0.33, 0.33, 0.08)", "valence_spin_splitting_meV": 0, "valence_spin_splitting_coefficient_α_eV_Å": "under 0.05", "conduction_spin_splitting_meV": 3}, "measured": ["Measured on Mo0.25W0.75S2 (alloy, P63/mmc): band gap 2.27 eV (1 layer, 300 K, scanning tunnelling spectroscopy).", "Measured on Mo0.25W0.75S2 (alloy, P63/mmc): optical gap 1.9 eV (1 layer, reflectance contrast at room temperature)."], "ground_state": {"method": "r²SCAN+rVV10", "program": "dft", "energy_above_hull_meV_per_atom": 0, "magnetic_order": "none"}, "notes_on_the_results": {"notes": ["Without the coupling, neither edge is a threefold level that lies clear of the other bands, so no split-off energy is given.", "Spins at the valence edge: the band's two branches lie within 1 meV of each other. Near Γ they have no splitting that is linear in k, or one with a coefficient under 0.05 eV Å.", "Spins at the conduction edge: the band's two branches lie 2.7 meV apart. The edge is a valley away from the k-points at which time reversal makes them meet, so it has no linear coefficient.", "The remaining notes are on the crystal's structure and ground state.", "The crystal's relaxation began in space group P3m1 with 12 atoms in the primitive cell, and ended within 0.03 Å of the higher symmetry of space group P-6m2.", "At its size, the gap in r²SCAN+rVV10 is typically 20 to 40% too narrow, by our tests, and can be under half the real one."]}, "run_times": {"this_property": ["r²SCAN single point, 2 runs (12 atoms): 5 s (49 k-points) and 11 s (288 k-points) on 4 vCPUs (AMD EPYC).", "r²SCAN single point with band energies (12 atoms, 200 k-points, bands at 91 k-points): 14 s on 16 vCPUs (AMD EPYC).", "r²SCAN single point with band energies (12 atoms, 200 k-points, bands at 13 k-points): 11 s on 4 vCPUs (AMD EPYC).", "r²SCAN+SOC single point with band energies (12 atoms, 162 k-points, with a search for the band edges over many further k-points): 26 s on 16 vCPUs (AMD EPYC).", "Together these used 12 vCPU-minutes."]}}